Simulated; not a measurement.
{"series": "on hydroxylated hexagonal La₂O₃(0001), with 10.0 OH per nm²: first M(NEtMe)₄ binds at O–H and loses NEtMe as HNEtMe; and in this step the grafted group loses NEtMe as HNEtMe to another O–H", "what_changes": "the central atom M", "about": "These values are gathered from the members' own records, and the series may have further members that aren't given here. A pair of members is compared in the methods that have both. The methods disagree on it if two put it in opposite orders, each by more than any stated margin, and it's otherwise too close to tell if one is within that margin. Signs are counted likewise. A percentage is null where the mean size is within the margin. Agreement between methods doesn't show that they're right.", "quantities": [{"quantity": "the barrier from the lowest earlier minimum on the surface to the saddle, in eV", "methods_and_checks": ["Plane-wave PAW DFT on slabs in the DFT code, with no zero-point terms. A learned potential proposed the structures, r²SCAN+rVV10 converged them, and any other method is a single point on those. This sort of step missed our check against measurements. Against 4 measured apparent activation energies, of silanes with silica's OH and of water with Al–CH₃, with zero-point terms added, r²SCAN+rVV10 was off by 0.27 eV on average (31% of their mean size), and too low in 2. On the same structures the error was 0.26 eV (30%) in HSE06-D3(BJ), 0.28 eV (33%) in rev-vdW-DF2, 0.48 eV (56%) in RPBE. Of 5 differences over 0.3 eV between those cases, r²SCAN+rVV10 had the right sign in 3, and was off by 0.45 eV (55%) on average. One reference was measured in supercritical CO₂, and one is our slope through two measured rates. No barrier of a metal precursor, or on a nitride, was checked. As a rough test of energies, one molecule's ligand exchanges in r²SCAN+rVV10 released this share of a whole cycle's measured heat, which includes the film's condensation: 72% for Al₂O₃. RPBE has no dispersion term, so can put a state that dispersion binds, as it does a large adsorbed molecule, far too high. The methods' agreement is therefore also counted without it."], "members": [{"member": "Hf", "r²SCAN+rVV10": 0.24, "HSE06-D3(BJ)": 0.26, "rev-vdW-DF2": 0.29, "RPBE": 0.47, "ωB97M-V": 0.28}, {"member": "Zr", "r²SCAN+rVV10": 0.24, "HSE06-D3(BJ)": 0.26, "rev-vdW-DF2": 0.28, "RPBE": 0.47, "ωB97M-V": 0.28}], "agreement": {"margin": 0.03, "all methods but RPBE": {"on_each_member's_sign": {"agree": 2, "disagree": 0}, "on_each_pair's_order": {"agree": 0, "disagree": 0, "too_close_to_tell": 1}}, "all methods": {"on_each_member's_sign": {"agree": 2, "disagree": 0}, "on_each_pair's_order": {"agree": 0, "disagree": 0, "too_close_to_tell": 1}}, "HSE06-D3(BJ) against r²SCAN+rVV10": {"on_each_member's_sign": {"agree": 2, "disagree": 0}, "on_each_pair's_order": {"agree": 0, "disagree": 0, "too_close_to_tell": 1}, "mean_difference": 0.02, "mean_absolute_difference_as_percent_of_the_mean_size": 8.3, "mean_absolute_difference_in_changes_between_members_as_percent_of_their_mean_size": null}, "rev-vdW-DF2 against r²SCAN+rVV10": {"on_each_member's_sign": {"agree": 2, "disagree": 0}, "on_each_pair's_order": {"agree": 0, "disagree": 0, "too_close_to_tell": 1}, "mean_difference": 0.045, "mean_absolute_difference_as_percent_of_the_mean_size": 18.8, "mean_absolute_difference_in_changes_between_members_as_percent_of_their_mean_size": null}, "ωB97M-V against r²SCAN+rVV10": {"on_each_member's_sign": {"agree": 2, "disagree": 0}, "on_each_pair's_order": {"agree": 0, "disagree": 0, "too_close_to_tell": 1}, "mean_difference": 0.04, "mean_absolute_difference_as_percent_of_the_mean_size": 16.7, "mean_absolute_difference_in_changes_between_members_as_percent_of_their_mean_size": null}, "RPBE against r²SCAN+rVV10": {"on_each_member's_sign": {"agree": 2, "disagree": 0}, "on_each_pair's_order": {"agree": 0, "disagree": 0, "too_close_to_tell": 1}, "mean_difference": 0.23, "mean_absolute_difference_as_percent_of_the_mean_size": 95.8, "mean_absolute_difference_in_changes_between_members_as_percent_of_their_mean_size": null}}}, {"quantity": "the largest rise on the whole way from the reactants to the products, any desorption included, in eV", "methods_and_checks": ["Plane-wave PAW DFT on slabs in the DFT code, with no zero-point terms. A learned potential proposed the structures, r²SCAN+rVV10 converged them, and any other method is a single point on those. This sort of step missed our check against measurements. Against 4 measured apparent activation energies, of silanes with silica's OH and of water with Al–CH₃, with zero-point terms added, r²SCAN+rVV10 was off by 0.27 eV on average (31% of their mean size), and too low in 2. On the same structures the error was 0.26 eV (30%) in HSE06-D3(BJ), 0.28 eV (33%) in rev-vdW-DF2, 0.48 eV (56%) in RPBE. Of 5 differences over 0.3 eV between those cases, r²SCAN+rVV10 had the right sign in 3, and was off by 0.45 eV (55%) on average. One reference was measured in supercritical CO₂, and one is our slope through two measured rates. No barrier of a metal precursor, or on a nitride, was checked. As a rough test of energies, one molecule's ligand exchanges in r²SCAN+rVV10 released this share of a whole cycle's measured heat, which includes the film's condensation: 72% for Al₂O₃. RPBE has no dispersion term, so can put a state that dispersion binds, as it does a large adsorbed molecule, far too high. The methods' agreement is therefore also counted without it."], "members": [{"member": "Hf", "r²SCAN+rVV10": 0.86, "HSE06-D3(BJ)": 0.84, "rev-vdW-DF2": 0.69, "RPBE": 0.47, "ωB97M-V": 0.96}, {"member": "Zr", "r²SCAN+rVV10": 0.85, "HSE06-D3(BJ)": 0.82, "rev-vdW-DF2": 0.68, "RPBE": 0.47, "ωB97M-V": 0.95}], "agreement": {"margin": 0.03, "all methods but RPBE": {"on_each_member's_sign": {"agree": 2, "disagree": 0}, "on_each_pair's_order": {"agree": 0, "disagree": 0, "too_close_to_tell": 1}}, "all methods": {"on_each_member's_sign": {"agree": 2, "disagree": 0}, "on_each_pair's_order": {"agree": 0, "disagree": 0, "too_close_to_tell": 1}}, "HSE06-D3(BJ) against r²SCAN+rVV10": {"on_each_member's_sign": {"agree": 2, "disagree": 0}, "on_each_pair's_order": {"agree": 0, "disagree": 0, "too_close_to_tell": 1}, "mean_difference": -0.025, "mean_absolute_difference_as_percent_of_the_mean_size": 2.9, "mean_absolute_difference_in_changes_between_members_as_percent_of_their_mean_size": null}, "rev-vdW-DF2 against r²SCAN+rVV10": {"on_each_member's_sign": {"agree": 2, "disagree": 0}, "on_each_pair's_order": {"agree": 0, "disagree": 0, "too_close_to_tell": 1}, "mean_difference": -0.17, "mean_absolute_difference_as_percent_of_the_mean_size": 19.9, "mean_absolute_difference_in_changes_between_members_as_percent_of_their_mean_size": null}, "ωB97M-V against r²SCAN+rVV10": {"on_each_member's_sign": {"agree": 2, "disagree": 0}, "on_each_pair's_order": {"agree": 0, "disagree": 0, "too_close_to_tell": 1}, "mean_difference": 0.1, "mean_absolute_difference_as_percent_of_the_mean_size": 11.7, "mean_absolute_difference_in_changes_between_members_as_percent_of_their_mean_size": null}, "RPBE against r²SCAN+rVV10": {"on_each_member's_sign": {"agree": 2, "disagree": 0}, "on_each_pair's_order": {"agree": 0, "disagree": 0, "too_close_to_tell": 1}, "mean_difference": -0.385, "mean_absolute_difference_as_percent_of_the_mean_size": 45.0, "mean_absolute_difference_in_changes_between_members_as_percent_of_their_mean_size": null}}}, {"quantity": "the reaction energy, in eV", "methods_and_checks": ["Plane-wave PAW DFT on slabs in the DFT code, with no zero-point terms. A learned potential proposed the structures, r²SCAN+rVV10 converged them, and any other method is a single point on those. This sort of step missed our check against measurements. Against 4 measured apparent activation energies, of silanes with silica's OH and of water with Al–CH₃, with zero-point terms added, r²SCAN+rVV10 was off by 0.27 eV on average (31% of their mean size), and too low in 2. On the same structures the error was 0.26 eV (30%) in HSE06-D3(BJ), 0.28 eV (33%) in rev-vdW-DF2, 0.48 eV (56%) in RPBE. Of 5 differences over 0.3 eV between those cases, r²SCAN+rVV10 had the right sign in 3, and was off by 0.45 eV (55%) on average. One reference was measured in supercritical CO₂, and one is our slope through two measured rates. No barrier of a metal precursor, or on a nitride, was checked. As a rough test of energies, one molecule's ligand exchanges in r²SCAN+rVV10 released this share of a whole cycle's measured heat, which includes the film's condensation: 72% for Al₂O₃. RPBE has no dispersion term, so can put a state that dispersion binds, as it does a large adsorbed molecule, far too high. The methods' agreement is therefore also counted without it."], "members": [{"member": "Hf", "note": "In RPBE another of its products lies lower.", "r²SCAN+rVV10": 0.26, "HSE06-D3(BJ)": 0.3, "rev-vdW-DF2": 0.15, "RPBE": -0.83, "ωB97M-V": 0.35}, {"member": "Zr", "note": "In RPBE another of its products lies lower.", "r²SCAN+rVV10": 0.22, "HSE06-D3(BJ)": 0.26, "rev-vdW-DF2": 0.11, "RPBE": -0.89, "ωB97M-V": 0.28}], "agreement": {"margin": 0.03, "all methods but RPBE": {"on_each_member's_sign": {"agree": 2, "disagree": 0}, "on_each_pair's_order": {"agree": 1, "disagree": 0}}, "all methods": {"on_each_member's_sign": {"agree": 0, "disagree": 2}, "on_each_pair's_order": {"agree": 1, "disagree": 0}}, "HSE06-D3(BJ) against r²SCAN+rVV10": {"on_each_member's_sign": {"agree": 2, "disagree": 0}, "on_each_pair's_order": {"agree": 1, "disagree": 0}, "mean_difference": 0.04, "mean_absolute_difference_as_percent_of_the_mean_size": 16.7, "mean_absolute_difference_in_changes_between_members_as_percent_of_their_mean_size": 0.0}, "rev-vdW-DF2 against r²SCAN+rVV10": {"on_each_member's_sign": {"agree": 2, "disagree": 0}, "on_each_pair's_order": {"agree": 1, "disagree": 0}, "mean_difference": -0.11, "mean_absolute_difference_as_percent_of_the_mean_size": 45.8, "mean_absolute_difference_in_changes_between_members_as_percent_of_their_mean_size": 0.0}, "ωB97M-V against r²SCAN+rVV10": {"on_each_member's_sign": {"agree": 2, "disagree": 0}, "on_each_pair's_order": {"agree": 1, "disagree": 0}, "mean_difference": 0.075, "mean_absolute_difference_as_percent_of_the_mean_size": 31.2, "mean_absolute_difference_in_changes_between_members_as_percent_of_their_mean_size": 75.0}, "RPBE against r²SCAN+rVV10": {"on_each_member's_sign": {"agree": 0, "disagree": 2}, "on_each_pair's_order": {"agree": 1, "disagree": 0}, "mean_difference": -1.1, "mean_absolute_difference_as_percent_of_the_mean_size": 458.3, "mean_absolute_difference_in_changes_between_members_as_percent_of_their_mean_size": 50.0}}}]}